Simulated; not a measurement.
{"formula": "Cr3C2", "space_group": "Pnma", "property": "the elastic constants, and the bulk, shear and Young's moduli", "method": {"name": "small strains, starting from the crystal as relaxed in MS2", "program": "VASP 6.6.1", "run_in": "MS2", "as_run": ["VASP strained the relaxed crystal, in MS2."], "in_general": "The cell is strained slightly along each independent direction, its atoms are relaxed, and the elastic constants are read from the stresses, in the ground state's own method and magnetic order. The moduli are Hill's means for a dense polycrystal at 0 K. They say how a perfect crystal gives at first, and nothing of when it yields or breaks. Our DFT code, VASP or ABINIT gives the forces and stresses, and our own scripts fit the constants to them. Outside our DFT code they also relax the atoms, and they correct VASP's stress for its cutoff."}, "notes": ["VASP strained the relaxed crystal, in MS2."], "caution": "Some of these results are doubtful; see the notes after them.", "structure": {"cell": {"a": 5.537, "b": 2.795, "c": 11.4}, "sites": [["Cr", "4c", 0.0182, 0.25, 0.097], ["Cr", "4c", 0.1833, 0.25, 0.7274], ["Cr", "4c", 0.3689, 0.25, 0.9297], ["C", "4c", 0.0888, 0.25, 0.2928], ["C", "4c", 0.2395, 0.25, 0.5461]], "relaxed_in": "MS2", "starting_structure": "a measured one from the Crystallography Open Database"}, "values": {"bulk_modulus_in_GPa": null, "shear_modulus_in_GPa": null, "Young's_modulus_in_GPa": null}, "notes_on_the_results": {"notes": ["Stiffness: no reliable result. A strained cell lies 0.7 meV per atom higher than it would if its stress were linear in the strain, so the stresses give no reliable elastic constants. That can happen where a strain lets an open shell's orbitals or spins settle into another state, or where the crystal is near an instability.", "A linear fit to the stresses all the same gives, in GPa, C₁₁ = 389, C₁₂ = 167, C₁₃ = 170, C₂₂ = 558, C₂₃ = 139, C₃₃ = 489, C₄₄ = 215, C₅₅ = 124, C₆₆ = 239 (atoms relaxed under strains of about 2%, x along a and y in the plane of a and b). Hill's mean of those gives a bulk modulus of 263 GPa and a shear modulus of 173 GPa. These numbers may be far off, and don't count as results."]}, "run_times": {"this_calculation": ["The learned potential PET-OMat, finite-difference Hessian to precondition DFT's relaxation, 7 runs (20 atoms): 12 to 13 s each on 4 vCPUs (AMD EPYC), summing to 88 s.", "VASP, MS2 relaxation in a fixed cell for the elastic constants, 7 runs (20 atoms, 1,155 k-points, spin-polarised): from 1.8 h (4 steps) to 7.5 h (9 steps) on 32 vCPUs (AMD EPYC), summing to 35 h.", "Together these used 1108 vCPU-hours."]}}